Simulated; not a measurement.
{"formula": "RbBi2", "space_group": "Fd-3m", "property": "sound speeds, the Debye temperature, and rough estimates of the thermal conductivity", "method": {"name": "Christoffel's equation for sound, starting from the crystal as relaxed in revTPSS", "program": "VASP 6.6.1", "run_in": "revTPSS", "by_quantity": ["Debye temperature, longitudinal speed of sound, transverse speed of sound: revTPSS, from the elastic constants"], "in_general": "The elastic constants, from strained cells in the ground state's own method, give the speeds and the Debye temperature. Cahill's model gives the conductivity of a glass, and Slack's formula a rough one for the crystal, with no scattering calculated and the anharmonicity guessed from Poisson's ratio. In our test on 51 measured crystals, with r²SCAN's elastic constants, Slack's was typically off by a factor of 2.6, either way. The ground state's own program gives the stresses. Our own scripts fit the elastic constants to them, and apply the published formulas."}, "structure": {"origin_choice": 2, "cell": {"a": 9.547}, "sites": [["Rb", "8a", 0.125, 0.125, 0.125], ["Bi", "16d", 0.5, 0.5, 0.5]], "relaxed_in": "revTPSS", "starting_structure": "a calculated one from the Materials Project"}, "values": {"longitudinal_sound_speed_of_a_polycrystal_in_km/s": 2.47, "shear_sound_speed_of_a_polycrystal_in_km/s": 1.21, "Debye_mean_of_the_sound_speeds_in_km/s": 1.36, "highest_sound_speed_in_any_direction_in_km/s": 2.5, "lowest_sound_speed_in_any_direction_in_km/s": 1.18, "acoustic_impedance_of_a_polycrystal_in_MRayl": 19.0, "Debye_temperature_from_the_elastic_constants_in_K": 122, "least_lattice_thermal_conductivity_at_300_K_by_Cahill's_model_in_W/(m_K)": 0.24, "lattice_thermal_conductivity_at_300_K_by_Slack's_formula_in_W/(m_K)": null}, "notes_on_the_results": {"notes": ["Sound, from the elastic constants by VASP's revTPSS: in a polycrystal 2.47 km/s lengthwise and 1.21 in shear, from a bulk modulus of 32.0 GPa, a shear modulus of 11.2 GPa and a density of 7.68 g/cm³. Its acoustic impedance is 19.0 MRayl.", "The three waves' speeds in km/s are 2.50, 1.18 and 1.18 along a. Over all directions they range from 1.18 to 2.50.", "Debye temperature: 122 K, from a mean speed of 1.36 km/s, which is over the single crystal's directions and weights the slowest waves most.", "Cahill's model gives 0.24 W/(m K) at 300 K for the conductivity that its lattice would have as a glass, which is roughly the least that it could have.", "In revTPSS it is a metal, whose electrons carry and scatter heat, so Slack's estimate is left out."]}, "run_times": {"this_calculation": ["The learned potential PET-OMat, finite-difference Hessian to precondition DFT's relaxation, 2 runs (6 atoms): 9 to 10 s each on 4 vCPUs (AMD EPYC).", "VASP, revTPSS relaxation in a fixed cell for the elastic constants (6 atoms, 10×10×10 k-mesh, 2 steps): 7.9 min on 32 vCPUs (AMD EPYC).", "VASP, revTPSS relaxation in a fixed cell for the elastic constants (6 atoms, 10×10×10 k-mesh, 2 steps): 13 min on 16 vCPUs (AMD EPYC).", "Together these used 7.6 vCPU-hours."]}}